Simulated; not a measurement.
{"subject": "Segregation of B to the coincidence interface of Rh(111) with Ta-terminated WC-type TaN(0001)", "series": ["Guests at the coincidence interface of Rh(111) with Ta-terminated WC-type TaN(0001), in which the guest changes", "B at the interfaces of Rh (fcc), in which the other material or the faces that meet changes"], "method": "Plane-wave PAW r²SCAN, at a cutoff of 510 eV, with no spin–orbit coupling, zero-point energy or entropy. The periodic cell has 187 sites and one guest for every 1.00 nm² of the interface, 10.7 Å from its images. Its size is fixed, and its second interface, whose atoms are held, is 13.3 Å away across the Rh. The learned potential PET-MAD proposed forms at the interface from 72 starts. r²SCAN relaxed 7 of those forms, mostly the likeliest to be lowest. The perfect crystal, in a cell of 108 sites, was searched likewise. The starts had the guest both on sites and in holes, and an atom that it replaces goes to the perfect crystal. A guest beside a vacancy wasn't tried, and a large one may lie lower there. Nor was it tried on the sites of the TaN or inside that, where it may lie lower. Relaxations ran to 0.015 eV/Å, looser than the program's default, on 4 k-points with a Gaussian smearing of 0.25 eV. Each energy is a single point on 25 k-points, at a smearing of 0.15 eV, with a search for lower electronic states, extrapolated to no smearing. In those the program solves a few k-points and interpolates to the rest, which isn't its default, and the search's trials take a coarser mesh. The other cells' meshes are about as dense. The other methods are such single points on r²SCAN's lowest structures, scaled to their own volume of Rh: PBEsol (480 eV, lengths × 0.9943) and RPBE (480 eV, lengths × 1.0142). Neighbours are an element's atoms up to 1.25 times as far as its nearest. A segregation energy is a form's energy less that of the guest's lowest form in the perfect crystal, so a negative one means that the interface binds it. Whether the guest would dissolve or precipitate isn't tested.", "known_errors": "In our tests on 6 cases at interfaces, twice the area moved the lowest segregation energy by 0.04 eV on average (8% of the mean size, and at most 0.11 eV), and the change in the work of separation by 0.07 eV on average (8% of the mean size, and at most 0.18 eV). Harder searches on other potentials found a form over 0.05 eV lower, in the bulk or at the interface, in none of 20 random cases, and on the faces in 4 of 20. None of those tests had a compound wire or SiO2. ", "lab_check": "Too few measurements could be compared to pass or fail our segregation energies at interfaces. Against the only one, a loosely measured enthalpy at Al's interface with Al₂O₃, r²SCAN bound the guest too weakly, by 57% of the measured size.", "clean_interface": {"method": "r²SCAN", "surface_cells_of_wire_and_partner": [16, 13], "angle_between_their_shortest_lattice_vectors_deg": 13.9, "wire_strain_percent": 0, "partner_principal_strains_percent": [1.5, 1.5], "wire_thickness_A": 13.3, "partner_thickness_A": 10.9, "wire_atoms_in_a_full_layer": 16, "wire_atoms_added_at_the_interface": 0, "wires_outer_layers": [{"atoms": 16, "spacing_from_the_partners_first_layer_A": 2.23}], "pairs_across_the_interface": {"Rh-N": {"shortest_A": 3.6}, "Rh-Ta": {"shortest_A": 2.46, "within_3.74_A": {"pairs_per_nm2": 54.0, "mean_A": 2.97}}}, "work_of_separation_J_m2": 5.8, "work_of_parting_one_layer_within_the_wire_J_m2": 3.48, "found_by": "learned potentials' searches over translations and the number of the wire's atoms, with the lowest forms relaxed in r²SCAN. The orientation and termination were chosen, and the interface was kept sharp."}, "in_the_perfect_crystal": [{"form": "interstitial", "r²SCAN": {"nearest_site_of_the_clean_cell_A": 1.9, "guest_to_neighbours_A": {"Rh": [2.03, 2.03, 2.03, 2.03, 2.03, 2.03]}, "guest_Voronoi_volume_A3": 8.3, "largest_move_of_the_host_A": 0.13, "guest_Bader_charge_e": 0.31}}, {"form": "in place of Rh", "r²SCAN": {"site_without_the_guest": {"neighbours": "12 Rh at a mean 2.69 Å", "Voronoi_volume_A3": 13.7}, "guest_off_that_site_A": 1.3, "guest_to_neighbours_A": {"Rh": [2.03, 2.03, 2.03, 2.03, 2.5]}, "guest_Voronoi_volume_A3": 12.1, "largest_move_of_the_host_A": 0.06, "guest_Bader_charge_e": 0.33, "above_the_lowest_eV": 1.23}}], "at_the_interface": [{"form": "interstitial, 2.2 Å from the plane", "such_places_per_nm2": 3.0, "r²SCAN": {"nearest_site_of_the_clean_cell_A": 1.83, "guest_to_neighbours_A": {"Rh": [2.0, 2.01, 2.02, 2.07, 2.09, 2.11]}, "guest_Voronoi_volume_A3": 8.6, "largest_move_of_the_host_A": 0.18, "guest_Bader_charge_e": 0.26, "segregation_energy_eV": -0.27}}, {"form": "interstitial, 2.3 Å from the plane", "such_places_per_nm2": 3.0, "r²SCAN": {"nearest_site_of_the_clean_cell_A": 1.87, "guest_to_neighbours_A": {"Rh": [2.01, 2.01, 2.02, 2.05, 2.06, 2.08]}, "guest_Voronoi_volume_A3": 8.5, "largest_move_of_the_host_A": 0.15, "guest_Bader_charge_e": 0.26, "segregation_energy_eV": -0.21}}, {"form": "interstitial, 2.3 Å from the plane", "such_places_per_nm2": 3.0, "r²SCAN": {"nearest_site_of_the_clean_cell_A": 1.8, "guest_to_neighbours_A": {"Rh": [1.99, 2.02, 2.03, 2.05, 2.07, 2.09]}, "guest_Voronoi_volume_A3": 8.6, "largest_move_of_the_host_A": 0.28, "guest_Bader_charge_e": 0.25, "segregation_energy_eV": -0.1}}, {"form": "interstitial, 2.3 Å from the plane", "such_places_per_nm2": 3.0, "r²SCAN": {"nearest_site_of_the_clean_cell_A": 1.78, "guest_to_neighbours_A": {"Rh": [1.98, 2.03, 2.04, 2.05, 2.06, 2.06]}, "guest_Voronoi_volume_A3": 8.4, "largest_move_of_the_host_A": 0.2, "guest_Bader_charge_e": 0.28, "segregation_energy_eV": -0.08}}, {"form": "interstitial, 2.3 Å from the plane", "such_places_per_nm2": 3.0, "r²SCAN": {"nearest_site_of_the_clean_cell_A": 1.82, "guest_to_neighbours_A": {"Rh": [1.98, 2.03, 2.04, 2.05, 2.08, 2.1]}, "guest_Voronoi_volume_A3": 8.6, "largest_move_of_the_host_A": 0.16, "guest_Bader_charge_e": 0.25, "segregation_energy_eV": -0.08}}, {"form": "interstitial, 0.2 Å from the plane", "such_places_per_nm2": 1.0, "r²SCAN": {"nearest_site_of_the_clean_cell_A": 1.9, "guest_to_neighbours_A": {"Rh": [2.0, 2.0, 2.0], "Ta": [2.26, 2.26, 2.26]}, "guest_Voronoi_volume_A3": 10.1, "largest_move_of_the_host_A": 0.1, "guest_Bader_charge_e": -0.49, "segregation_energy_eV": 0.0}}], "lowest_form": {"segregation_energy_eV": {"r²SCAN": -0.27, "PBEsol": -0.29, "RPBE": -0.28}, "agreement": "The methods agree on the sign. In r²SCAN, PBEsol and RPBE the interface binds the guest. They span 0.02 eV, or 7% of the largest."}, "cohesion": {"method": "The cell is parted between its two materials by 13 Å of vacuum, with a dipole correction, and relaxed. The change in the work of separation is the guest's energy on the faces less that in its lowest form at the interface (Rice and Wang's measure), so a positive one strengthens it and a negative one embrittles it. This is ideal brittle parting, with no plasticity, and it matters only as far as the guest gathers there. r²SCAN relaxed 6 of the potential's forms on the faces. The two materials stay joined at the cell's second interface.", "lab_check": "This sort missed its lab check, of the sign of a guest's effect on adhesion. With the guest in the lowest form that counted on either face, r²SCAN (in some cases r²SCAN+rVV10) had the right sign in 12 of 13 cases where it lowers a measured adhesion, and in 6 of 11 where it raises one (3 of 11 before we found values on oxides' faces unsound, and stopped counting them). With the guest kept on the wire's face those were 9 of 13 and 9 of 11. Most of the measurements are loose, and a bare face can be far more reactive than a real one.", "doubts": ["Some of these results are doubtful; see the notes after them."], "with_the_guest_on_the_face_of_the_wire": {"form": "added, 0.9 Å beneath the outermost plane of the face of Rh", "r²SCAN": {"guest_to_neighbours_A": {"Rh": [2.01, 2.01, 2.01, 2.07, 2.07, 2.08]}, "guest_Voronoi_volume_A3": 8.5, "largest_move_of_the_host_A": 0.25, "guest_Bader_charge_e": 0.33, "change_in_work_function_eV": -0.01, "segregation_energy_eV": -0.33}, "change_in_work_of_separation_eV_per_guest": {"r²SCAN": -0.07, "PBEsol": -0.02, "RPBE": 0.02}, "at_this_coverage": {"r²SCAN": {"J_m2": -0.01, "percent_of_the_clean_work": -0.2}}, "agreement": "In r²SCAN it lowers the work of separation of the interface. In PBEsol and RPBE the value is within 0.05 eV of zero. They span 0.09 eV, or 129% of the largest."}, "with_the_guest_on_the_face_of_the_other_material": {"form": "added, 1.3 Å beyond the outermost plane of the face of TaN", "r²SCAN": {"guest_to_neighbours_A": {"Ta": [2.18, 2.18, 2.18]}, "largest_move_of_the_host_A": 0.06, "guest_Bader_charge_e": -1.29, "change_in_work_function_eV": 0.04, "segregation_energy_eV": -0.09}, "change_in_work_of_separation_eV_per_guest": {"r²SCAN": 0.18, "PBEsol": 0.52, "RPBE": 0.33}, "at_this_coverage": {"r²SCAN": {"J_m2": 0.03, "percent_of_the_clean_work": 0.5}}, "agreement": "The methods agree on the sign. In r²SCAN, PBEsol and RPBE it raises the work of this parting, which isn't the easiest. They span 0.34 eV, or 65% of the largest."}, "notes_on_the_results": {"doubts": ["In r²SCAN, on the faces, the cell without the guest is magnetic, which may be an artefact.", "The clean Rh parts more easily within itself, so this isn't where the joint would break, and its own atoms may also gain by staying on the other face."]}}, "structure": {"about": "The lowest form at the interface, relaxed in r²SCAN, in Å, from the guest outwards. The interface is normal to z.", "cell": [[10.749, 0.0, 0.0], [-5.375, 9.309, 0.0], [-5.375, 3.103, 24.189]], "atoms": "B 0.00 0.00 0.00; Rh -0.03 1.62 -1.17; Rh 1.36 -0.85 -1.21; Rh -1.45 0.62 1.26; Rh -1.46 -0.89 -1.16; Rh -0.10 -1.68 1.23; Rh 1.45 0.87 1.26; Rh 2.61 -1.50 1.13; Rh 2.68 1.56 -1.15; Rh -2.73 1.49 -1.16; Rh -0.05 3.07 1.30; Rh -0.05 -0.04 -3.35; Rh -0.03 -3.18 -1.13; Ta 0.79 -0.33 3.40; Rh -2.86 -1.73 1.15; Ta -2.06 -0.98 3.39; Rh -2.67 2.90 1.19; Ta -1.25 1.92 3.43; Rh 1.32 3.85 -1.07; Rh 3.97 -0.79 -1.19; Rh -4.07 0.62 0.95; Rh -1.40 3.84 -1.08; Rh 1.31 2.28 -3.32; Rh 2.63 -3.13 -1.11; Rh 4.05 0.81 0.97; Rh -1.38 2.28 -3.33; Rh 1.30 -3.90 1.18; Rh 2.65 -0.03 -3.36; Rh 1.31 -2.39 -3.34; Rh 2.68 3.16 1.19; Rh -2.72 -0.06 -3.35; Rh -1.38 -2.40 -3.32; Rh -2.72 -3.20 -1.12; Rh -1.35 -3.97 1.17; Rh -4.09 -0.88 -1.19; Ta 1.60 2.52 3.42; Ta -0.01 -3.20 3.40; N -0.83 0.18 4.87; Ta 3.65 0.34 3.36; Ta 2.94 -2.50 3.37; N 2.04 0.87 4.87; N 1.24 -1.99 4.84; Ta -4.16 1.20 3.35; Rh 5.21 -1.59 1.00; Rh 3.87 -3.97 1.20; Rh -4.04 3.85 -1.13; Rh 4.01 2.28 -3.35; Rh -5.37 1.51 -1.20; Rh -0.03 -1.61 -5.48; Rh 1.31 0.72 -5.52; Rh 4.00 -2.38 -3.34; Rh -4.05 2.28 -3.35; Rh -1.37 0.74 -5.52; N -0.01 3.04 4.90; Rh -0.02 -4.72 -3.32; N -1.66 -2.70 4.85; Ta -0.37 4.70 3.42; Ta -2.88 -3.93 3.38; N -3.72 -0.53 4.83; N -2.91 2.34 4.86; Rh -5.28 3.01 1.12; Ta -3.30 4.03 3.37; Rh 5.30 -3.16 -1.13; Rh -0.03 3.05 -5.53; Rh 5.34 -0.06 -3.37; Ta 0.82 -0.32 6.27; Rh 2.68 -1.63 -5.51; Rh -2.71 -1.60 -5.50; Rh 2.68 -4.70 -3.31; N 4.14 -1.29 4.83; Ta -1.25 1.84 6.28; Ta -2.08 -1.02 6.26; Rh 2.64 3.04 -5.52; Rh 4.00 0.71 -5.53; Rh -2.71 3.05 -5.52; Rh 1.33 -3.95 -5.48; Rh -1.39 -3.95 -5.48; Rh -4.06 0.73 -5.53; Ta 1.64 2.55 6.28; Ta 5.86 -1.77 3.37; Ta -0.01 -3.18 6.26; Ta 3.71 0.40 6.26; Ta 2.89 -2.46 6.26; N -2.06 5.17 4.87; Ta -4.15 1.13 6.25; Rh 6.51 -3.92 1.20; N -5.82 1.59 4.83; N -0.84 0.17 7.70; Rh -6.70 3.83 -1.11; Ta -6.28 3.24 3.37; Rh -1.36 -0.78 -7.67; Rh 1.36 -0.88 -7.68; Rh 6.68 -2.41 -3.34; Rh 5.34 -4.72 -3.30; Ta -0.42 4.71 6.28; Rh 5.36 -1.62 -5.52; Rh -0.01 1.49 -7.73; Rh 4.03 -3.95 -5.51; N 2.06 0.87 7.70; N 1.23 -1.99 7.70; Ta -3.32 3.99 6.26; Ta -4.96 -1.74 6.26; Rh -0.02 -3.17 -7.60; N -4.98 4.45 4.84; N -0.01 3.03 7.70; Rh 2.66 1.44 -7.72; Rh -5.42 3.04 -5.51; N -1.66 -2.69 7.70; Rh -2.75 1.51 -7.72; N -2.92 2.32 7.70; N -3.73 -0.54 7.70; N 6.21 -3.42 4.87; Rh 2.71 -3.20 -7.67; Rh 4.04 -0.86 -7.71; N 4.13 -1.27 7.70; Ta 0.82 -0.31 9.14; Ta -1.26 1.84 9.13; Ta -6.22 3.26 6.26; Ta -2.08 -1.02 9.14; Rh 5.32 1.48 -7.72; N -2.08 5.18 7.70; Rh 6.69 -3.95 -5.51; Rh 1.27 -5.50 -7.68; Ta 1.64 2.55 9.13; Ta -0.01 -3.17 9.14; N -5.80 1.60 7.70; Ta 3.71 0.40 9.14; Rh 8.03 -4.73 -3.31; Ta 2.89 -2.46 9.14; Rh 5.40 -3.15 -7.71; Rh 0.12 -0.06 -9.94; N -7.88 3.74 4.87; Ta -4.16 1.13 9.14; Rh -1.26 -2.31 -9.79; N -4.98 4.46 7.70; Rh 1.36 -2.53 -9.79; Rh 6.70 -0.80 -7.72; Ta -0.42 4.71 9.13; Rh 4.00 -5.50 -7.73; Rh -1.31 2.27 -9.99; Rh -2.64 0.06 -9.99; Rh 1.30 2.29 -9.99; Rh 2.71 -0.25 -10.00; N 6.20 -3.40 7.70; Ta -3.33 3.99 9.13; Ta -4.97 -1.74 9.14; N -0.84 0.19 10.53; N 2.04 0.87 10.53; N 1.23 -1.99 10.55; Rh -0.14 -4.68 -9.79; N -0.01 3.03 10.51; Rh 3.87 2.25 -9.99; N -1.67 -2.68 10.55; Rh 4.10 -2.52 -9.99; Rh -4.22 2.32 -10.00; N -2.91 2.34 10.53; N -3.73 -0.52 10.56; Rh 2.61 -4.85 -9.94; Rh 5.36 -0.07 -10.06; N 4.14 -1.28 10.56; Ta -6.22 3.27 9.14; Rh 8.06 -3.11 -7.68; Rh 6.69 -5.48 -7.72; N -7.87 3.75 7.70; Ta -8.28 5.42 6.26; N -2.07 5.17 10.53; Ta 0.77 -0.31 12.02; N -5.83 1.59 10.56; Ta -1.27 1.90 11.99; Ta -2.07 -0.95 12.02; Rh 5.34 -4.77 -9.99; Rh 6.84 -2.27 -10.00; Ta 1.59 2.52 11.99; N -4.99 4.46 10.55; Ta 2.94 -2.50 12.02; Ta -4.17 1.21 12.03; Ta -0.37 4.68 11.99; Ta -3.30 4.03 12.02; Ta -4.89 -1.77 12.03; Rh 9.33 -5.51 -7.67; Ta -8.28 5.43 9.13; Rh 7.97 -4.61 -9.94; N -7.89 3.74 10.53; Ta -6.29 3.25 12.02; Ta -7.11 0.35 12.03; Ta -5.39 6.14 12.00; Ta -8.26 5.38 12.02; N -9.91 5.89 10.53"}, "run_times": ["relaxations with the learned potential PET-MAD, which propose the guest's sites, 3 runs (108 to 187 atoms): 91 to 572 s each on 16 vCPUs (AMD EPYC).", "r²SCAN relaxation, 3 runs (108 to 109 atoms): 135 to 294 s each on 8 vCPUs (AMD EPYC, Intel Xeon).", "r²SCAN single point, with a search for lower electronic states, in the DFT code, 6 runs (108 to 188 atoms): 35 to 352 s each on one H200.", "r²SCAN single point, with a search for lower electronic states, in the DFT code, 7 runs (108 to 188 atoms): 429 to 3,161 s each on 16 vCPUs (AMD EPYC, Intel Xeon).", "PBEsol stresses of the perfect crystal, for its lattice, in the DFT code (1 atoms): 6 s on 16 vCPUs (AMD EPYC).", "PBEsol single point, with a search for lower electronic states, in the DFT code (109 atoms): 327 s on 16 vCPUs (AMD EPYC).", "PBEsol single point, with a search for lower electronic states, in the DFT code (108 atoms): 25 s on one H100.", "RPBE stresses of the perfect crystal, for its lattice, in the DFT code (1 atoms): 5 s on 16 vCPUs (AMD EPYC).", "RPBE single point, with a search for lower electronic states, in the DFT code (109 atoms): 303 s on 16 vCPUs (AMD EPYC).", "RPBE single point, with a search for lower electronic states, in the DFT code, 6 runs (108 to 188 atoms): 24 to 74 s each on one H200.", "r²SCAN relaxation, 9 runs (187 to 188 atoms): 17 to 102 s each on one H200.", "r²SCAN relaxation, 9 runs (187 to 188 atoms): 537 to 1,206 s each on 16 vCPUs (AMD EPYC).", "PBEsol single point, with a search for lower electronic states, in the DFT code, 5 runs (187 to 188 atoms): 41 to 62 s each on one H200."]}